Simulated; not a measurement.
{"formula": "Ba2TiS4", "space_group": "Pnma", "property": "lattice thermal conductivity", "of": {"temperature_K": 300}, "method": {"name": "the phonons' Boltzmann equation with three-phonon, four-phonon and isotope scattering, and wave-like tunnelling between branches, on forces from r²SCAN+rVV10", "program": "The DFT code, phono3py 4.13 and FourPhonon 1.3, with our own scripts for the force constants", "known_error": "In our test of r²SCAN near 300 K on 7 crystals with such strongly damped phonons, it was typically a factor of 1.4 from the measured value, and mostly too low."}, "notes": ["The conductivity is a mean over directions, for the perfect lattice as it is at 0 K, whether or not that survives to this temperature.", "The force constants were fitted to the forces in 50 randomly displaced supercells, with Born charges found by perturbation theory with r²SCAN.", "The strongest bonds set the cubic forces' share, which says little of a loosely held atom.", "The carriers' medians are weighted by the heat that each mode carries, and that of the free path needn't be the product of the other two. These medians follow whichever modes still carry the heat, so more scattering can raise them.", "Branches are counted from the lowest at each wavevector.", "The phonons' mesh has 175 wavevectors, and a listed mode's share of the heat is that of all its equivalent wavevectors together. The modes nearest Γ also stand for the longer waves that the mesh misses, so their shares, and those of the lowest frequencies, depend on the mesh. The four-phonon rates are sampled at random, so the lifetime and share of a mode that is scattered mostly that way can be far off.", "Tunnelling between branches is in the conductivity, and is left out of the shares of the heat and of the medians.", "The grains' walls are taken to scatter every phonon. The values by axis within one grain have the bulk crystal's tunnelling.", "An element's sites are numbered in the order in which the structure lists them.", "Wavevectors q are in the reciprocal axes of the conventional cell.", "The remaining notes are on the crystal's structure and ground state.", "The gap in r²SCAN+rVV10 is typically 20 to 30% too narrow, by our tests."], "caution": "Some of these results are doubtful; see the notes after them.", "structure": {"cell": {"a": 9.083, "b": 6.815, "c": 12.329}, "sites": [["Ba", "4c", 0.0246, 0.25, 0.1734], ["Ba", "4c", 0.367, 0.25, 0.9168], ["Ti", "4c", 0.2721, 0.25, 0.5737], ["S", "4c", 0.0187, 0.25, 0.9067], ["S", "4c", 0.1927, 0.25, 0.4009], ["S", "8d", 0.1672, 0.5096, 0.6503]], "relaxed_in": "r²SCAN+rVV10", "starting_structure": "a measured one from the Crystallography Open Database"}, "values": {"conductivity_W_per_m_K": 0.54, "conductivity_by_axis_W_per_m_K": {"a": 0.58, "b": 0.57, "c": 0.46}, "isotopically_pure_conductivity_W_per_m_K": 0.54, "conductivity_in_100_nm_grains_W_per_m_K": 0.49, "conductivity_by_axis_within_one_100_nm_grain_W_per_m_K": {"a": 0.54, "b": 0.54, "c": 0.4}, "frequency_below_which_heat_is_carried_in_100_nm_grains_cm-1": {"50%": 44, "90%": 190}, "percent_of_heat_by_the_lowest_three_branches_in_100_nm_grains": 43, "lattice_thermal_diffusivity_mm2_per_s": 0.39, "isochoric_heat_capacity_MJ_per_m3_K": 1.39, "heat_carriers": {"median_free_path_nm": 3.7, "median_speed_km_per_s": 1.8, "median_lifetime_ps": 2.0, "percent_of_heat_capacity_that_carries_half_the_heat": 0.85}, "frequency_below_which_heat_is_carried_cm-1": {"50%": 34, "90%": 180}, "percent_of_heat_by_frequency_cm-1": {"0 to 25": 39, "25 to 50": 24, "50 to 75": 10, "75 to 100": 7, "100 to 125": 3, "125 to 150": 4, "150 to 175": 3, "175 to 200": 3, "200 to 225": 3, "over 225": 4}, "percent_of_heat_by_branch": {"1": 12, "2": 28, "3": 11, "4": 1, "5": 4, "6": 3, "7 to 84": 41}, "modes_that_carry_the_most_heat": [{"branch": 2, "at": "q = (0, 0, 1/5)", "equivalent_wavevectors": 2, "frequency_cm-1": 12, "speed_km_per_s": 2.1, "lifetime_ps": 56, "percent_of_heat": 7.0}, {"branch": 3, "at": "q = (0, 0, 1/5)", "equivalent_wavevectors": 2, "frequency_cm-1": 19, "speed_km_per_s": 3.2, "lifetime_ps": 17, "percent_of_heat": 5.0}, {"branch": 1, "at": "q = (1/5, 0, 0)", "equivalent_wavevectors": 2, "frequency_cm-1": 16, "speed_km_per_s": 2.1, "lifetime_ps": 22, "percent_of_heat": 4.1}, {"branch": 2, "at": "q = (0, 1/7, 0)", "equivalent_wavevectors": 2, "frequency_cm-1": 17, "speed_km_per_s": 2.4, "lifetime_ps": 18, "percent_of_heat": 3.9}, {"branch": 2, "at": "q = (0, 1/7, 1/5)", "equivalent_wavevectors": 4, "frequency_cm-1": 20, "speed_km_per_s": 2.2, "lifetime_ps": 12, "percent_of_heat": 3.8}, {"branch": 2, "at": "q = (1/5, 0, 0)", "equivalent_wavevectors": 2, "frequency_cm-1": 17, "speed_km_per_s": 2.2, "lifetime_ps": 15, "percent_of_heat": 3.1}, {"branch": 2, "at": "q = (1/5, 0, 1/5)", "equivalent_wavevectors": 4, "frequency_cm-1": 20, "speed_km_per_s": 1.9, "lifetime_ps": 12, "percent_of_heat": 3.1}, {"branch": 3, "at": "q = (1/5, 0, 0)", "equivalent_wavevectors": 2, "frequency_cm-1": 33, "speed_km_per_s": 2.9, "lifetime_ps": 4.7, "percent_of_heat": 1.7}], "heat_capacity_weighted_anharmonic_linewidth_percent_of_frequency": 7.2, "cubic_forces_at_classical_thermal_displacements_percent_of_harmonic": 18, "four_phonon_percent_of_heat_carrying_phonons_scattering": 17, "tunnelling_percent_of_conductivity": 43}, "ground_state": {"method": "r²SCAN+rVV10", "program": "dft", "energy_above_hull_meV_per_atom": 0, "magnetic_order": "none"}, "notes_on_the_results": {"notes": ["The conductivity would be 13% higher without four-phonon scattering, and unchanged in the relaxation-time approximation.", "Our own correction for the longest sound waves, which phono3py's mesh samples poorly, gives 9% of the conductivity.", "Tunnelling isn't calculated again for the mean values without four-phonon scattering, with one isotope of each element and in grains, but is held at 0.23 W/(m K).", "By the fitted force constants, the lowest optical mode at Γ is 33 cm⁻¹, with 69% of its kinetic energy on Ba (55% on Ba2 and 14% on Ba1) and 27% on S (15% on S3); and the lowest mode of the waves that double the cell, at q = (0, 0, 1/2), is 21 cm⁻¹, moving the atoms mostly along b, with 61% of its kinetic energy on Ba (35% on Ba2 and 27% on Ba1) and 29% on S (16% on S3). Under 40 cm⁻¹ the fit can be off by tens of cm⁻¹, and can hide a weak instability.", "At 300 K its phonons are strongly damped. Heat then also shifts their frequencies, which is left out, and can change the value by a third or more.", "A separate calculation of its harmonic spectrum, by frozen waves, found no imaginary mode at its own wavevectors.", "The remaining notes are on the crystal's structure and ground state.", "Learned potentials relaxed some other structures of this formula and put them higher, and DFT didn't calculate them, so one may still be lower."]}, "run_times": {"this_property": ["Drawing of randomly displaced supercells: 2 s on 4 vCPUs (Intel Xeon).", "r²SCAN+rVV10 single point, 54 runs: from 16 s (84 atoms, 4 k-points) to 1.9 min (140 atoms, 2×2×2 k-mesh) on 16 vCPUs (AMD EPYC), summing to 30 min.", "r²SCAN DFPT permittivity and Born charges with their ground state (28 atoms, 24 k-points, further k-points of its own for the field's response): 65 s on 16 vCPUs (AMD EPYC).", "phono3py and FourPhonon, phonon Boltzmann transport with three-phonon scattering and randomly sampled four-phonon processes, after a fit of force constants to given forces (28 atoms, 175 three-phonon q-points): 5.2 min on 16 vCPUs (AMD EPYC).", "Together these used 9.8 vCPU-hours."]}}